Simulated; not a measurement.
{"series": "The resistivity of foreign atoms between the sites of Al5W", "what_changes": "the foreign element", "about": "These values are gathered from the members' own records, and the series may have further members that aren't given here. A pair of members is compared in the methods that have both. The methods disagree on it if two put it in opposite orders, each by more than any stated margin, and it's otherwise too close to tell if one is within that margin. Signs are counted likewise. A percentage is null where the mean size is within the margin. Agreement between methods doesn't show that they're right.", "quantities": [{"quantity": "the added resistivity in the dilute limit, in µΩ·cm per at.%, as a mean over directions", "methods_and_checks": ["The cold residual resistivity of a lone relaxed defect, by plane-wave PAW DFT, with no spin–orbit coupling. This method passed its lab check on elemental metals. The main method differed from the measured residual resistivities of 67 solutes and vacancies, in 12 elemental metals, by 30% on average, where our limit for passing is 35%. The 6 vacancies were off by a factor of 1.6 on average (5 too high), and the 12 solutes in cobalt by a factor of 1.6 on average (11 too low). The worst was a magnetic solute, too low by a factor of 4.9 in r²SCAN, but within a quarter in three other functionals. The main method differed from 6 less certain values, among them Ru's only two, by a factor of 2.3 on average. We found no measurement for Rh, Ir or a compound."], "members": [{"member": "C", "note": "Defects add very much in this crystal, as they do in semimetals. The value is only the slope at vanishing concentration, with the pure, cold crystal's Fermi level. A whole at.% would shift and blur the bands, and may add far less, as it may at room temperature.", "r²SCAN": 62.0, "PBEsol": 63.1, "RPBE": 63.4, "LAK": 60.3}, {"member": "N", "note": "Defects add very much in this crystal, as they do in semimetals. The value is only the slope at vanishing concentration, with the pure, cold crystal's Fermi level. A whole at.% would shift and blur the bands, and may add far less, as it may at room temperature.", "r²SCAN": 12.6, "PBEsol": 12.9, "RPBE": 12.9, "LAK": 13.0}, {"member": "O", "note": "Defects add very much in this crystal, as they do in semimetals. The value is only the slope at vanishing concentration, with the pure, cold crystal's Fermi level. A whole at.% would shift and blur the bands, and may add far less, as it may at room temperature.", "r²SCAN": 8.86, "PBEsol": 8.92, "RPBE": 8.98, "LAK": 9.44}, {"member": "Cl", "note": "Defects add very much in this crystal, as they do in semimetals. The value is only the slope at vanishing concentration, with the pure, cold crystal's Fermi level. A whole at.% would shift and blur the bands, and may add far less, as it may at room temperature. Its r²SCAN energy of formation is about 0.3 eV lower than in the small cell, and so may not have converged.", "r²SCAN": 20.1, "PBEsol": 20.9, "RPBE": 21.0, "LAK": 20.4}], "agreement": {"margin": 0.1, "all methods": {"on_each_member's_sign": {"agree": 4, "disagree": 0}, "on_each_pair's_order": {"agree": 6, "disagree": 0}}, "PBEsol against r²SCAN": {"on_each_member's_sign": {"agree": 4, "disagree": 0}, "on_each_pair's_order": {"agree": 6, "disagree": 0}, "mean_difference": 0.565, "mean_absolute_difference_as_percent_of_the_mean_size": 2.2, "mean_absolute_difference_in_changes_between_members_as_percent_of_their_mean_size": 2.2}, "RPBE against r²SCAN": {"on_each_member's_sign": {"agree": 4, "disagree": 0}, "on_each_pair's_order": {"agree": 6, "disagree": 0}, "mean_difference": 0.68, "mean_absolute_difference_as_percent_of_the_mean_size": 2.6, "mean_absolute_difference_in_changes_between_members_as_percent_of_their_mean_size": 2.7}, "LAK against r²SCAN": {"on_each_member's_sign": {"agree": 4, "disagree": 0}, "on_each_pair's_order": {"agree": 6, "disagree": 0}, "mean_difference": -0.105, "mean_absolute_difference_as_percent_of_the_mean_size": 2.9, "mean_absolute_difference_in_changes_between_members_as_percent_of_their_mean_size": 4.2}}}]}